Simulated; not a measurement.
{"defect": "interstitial O", "place": "0.5 Å into the Si₀.₇₅Ge₀.₂₅ from interface 2, strained Si₀.₇₅Ge₀.₂₅(110) under SiO₂", "stack": "SiO₂ on strained Si₀.₇₅Ge₀.₂₅(110)", "series": ["interstitial O in a stack of SiO₂ on strained Si₀.₇₅Ge₀.₂₅(110), by its depth at interface 2, strained Si₀.₇₅Ge₀.₂₅(110) under SiO₂"], "model": "The clean cell has 231 atoms and is 10.9 × 11.5 Å in the plane. It repeats 19 Å of Si₀.₇₅Ge₀.₂₅ and 12 Å of amorphous SiO₂, with no vacuum. In the plane the Si₀.₇₅Ge₀.₂₅ has r²SCAN's lattice constant of Si (a = 5.444 Å). The alloy has its share of Ge in each plane, at random, but its atoms that bond to the film's anions are all Si, and so are those that bear H. Its band edges are those of a 16-atom cell, which in r²SCAN lay within 0.06 eV (about 10% of the gap) of the mean of six random 64-atom ones. The film is one small, fully bonded network of about 2.3 g/cm³, which stands in for the glass. The channel's atoms with one, two and three bonds to O number 10, 1 and 0 at interface 1, and 10, 0 and 0 at interface 2. The cell has the bonds of a model of SiO₂ on Si(110). That is one of 48 networks that were annealed by switching bonds under a model of springs, with six H atoms on chosen sorts of site. The learned potential PET-MAD relaxed the lowest, and r²SCAN chose among eight for a low energy, a clean gap, a small field in the channel and a usual density. The cell was aged until 47 anneals and pushes with PET-MAD proposed nothing that r²SCAN put 0.01 eV lower. r²SCAN then relaxed its atoms and its period. A real interface has many local structures, and this is only one.", "method": "Plane-wave PAW DFT in our DFT code, with waves that fade out about a cutoff of 510 eV and end at 561, the one k-point (¼, ¼, ¼) and 0.01 eV of Gaussian smearing. The meta-GGA r²SCAN and the screened hybrid HSE06 each relaxed all the atoms, at a fixed lattice. The learned potential PET-MAD, which knows no charge, relaxed 70 starts near this site and proposed 32 forms. Rough neutral single points, and then the relaxed states' orbitals, suggested which charges could be stable with the Fermi level between about -1.6 and 2.5 eV on HSE06's scale below. No charge past ±4 was tried, nor past ±2 in a cell that differs from the clean one only by an O atom or an added H. r²SCAN relaxed the likeliest forms, and some that were built by rule, with the charge +1, 0, −1 or −2. In each charge that it held, it also relaxed any new form among the lowest two that another learned potential found from those forms and 32 or more distortions. That search had two rounds, whose starts and forms are counted together, repeats included. The second had more and other distortions, and handed up to twice as many forms to r²SCAN. HSE06 relaxed the lowest of them and further starts, with the charge +1 or 0. Each charge's lowest state was then solved again, in every functional, with a free spin and a search for lower electronic states. A charge counts only if it stays at the defect. Its periodic images are removed by this study's own solution of Komsa and Pasquarello's model, with a Gaussian charge and a fitted dipole between layers of calculated permittivity, lined up at the far atoms. As a check, HSE06 relaxed each state again in a cell of twice the area, without that search. A layer's band edges are calculated apart, in the same functional on a k-mesh, and lined up by the potential at its inner atoms. They are the bulk material's, and lack a thin layer's confinement, though a monolayer's are those of the lone sheet. A crystal's have r²SCAN's shift from spin–orbit coupling, which nothing else has, and a glass's lie in the tails of its bands. No energy has vibrations or temperature.", "known_errors": "Against 10 measured levels of dangling bonds at Si and SiC under SiO₂, HSE06 was 0.58 eV off on average (28% of the gap). That failed our check, as it did no better between like cases than predicting no change. On Si its +1/0 levels were on average 0.31 eV too low (28%), and its 0/−1 levels 0.13 eV too high (12%). On SiC those of a C adatom over a second-layer C, which may not be the measured centre, were 2.01 eV too high (62%). Against 46 measured levels of main-group defects in bulk crystals, placed in the middle of such stacks' channels, HSE06 gave a value for 43, and was 0.13 eV off on average (7% of the gap). That missed our marks, but beat predicting no change between like cases. Against 24 measured levels of transition metals placed likewise, HSE06 was 0.18 eV off on average (13% of the gap). That passed our check. Against 9 measured levels in insulators, which are less surely assigned, HSE06 gave a value for 7, and was 0.54 eV off on average (8% of the insulator's calculated gap), mostly too low. That missed our marks, but beat predicting no change between like cases. Against 36 measured valence offsets at insulators, HSE06 was 0.73 eV off on average (36% of their size), mostly too low. That missed our marks, but beat predicting no change between like cases. HSE06's isotropic hyperfine couplings were a median of 22% from 9 measured ones. That missed our marks, but beat predicting no change between like cases. A 4×4 k-mesh moved r²SCAN's formation energies of seven defects by up to 0.03 eV (about 1%) in a stack on Si that is 12 Å wide, and a Si vacancy's by 0.18 eV (about 5%) in one of 11 Å. The search for forms had one round unless the method says two, and it can miss a lower one, above all in a glass. After one round, a harder search put some charge over 0.1 eV lower in r²SCAN in 18 of 70 random defects, by 0.55 eV on average (19% of those formation energies) and up to 1.3. After two, a third round did so in 8 of 50 others, by 0.47 eV on average (23% of those formation energies) and up to 1.0. A state with fewer than two unpaired electrons had our DFT code's light search for lower electronic states, and its standard one lowered none of 180 such states. In 139 defects, VASP's r²SCAN levels on the same structures differed by 0.02 eV on average (0.8% of the first layer's HSE06 gap).", "notes": ["None of the other charges that were tried gave HSE06 a deep level in that range. This cell can't show a shallow level."], "conventions": "Edges, levels and orbitals count from each functional's own valence edge of Si₀.₇₅Ge₀.₂₅, where that layer comes nearest to the defect. A formation energy has the Fermi level there, and exchanges atoms with O₂ molecules. Atoms keep their numbers in the clean stack. The near atoms' places count from the defect's centre, with z across the layers. Each is at its periodic image nearest that, so a bond may cross the cell's edge. An IAO charge is an atom's charge in our DFT code's intrinsic atomic orbitals.", "band_edges_eV": {"HSE06": {"Si₀.₇₅Ge₀.₂₅": {"valence": 0.0, "conduction": 0.9}, "amorphous SiO₂": {"valence": -3.87, "conduction": 3.6}}, "HISS": {"Si₀.₇₅Ge₀.₂₅": {"valence": 0.0, "conduction": 1.16}, "amorphous SiO₂": {"valence": -4.39, "conduction": 4.16}}, "TASK": {"Si₀.₇₅Ge₀.₂₅": {"valence": 0.0, "conduction": 0.82}, "amorphous SiO₂": {"valence": -3.63, "conduction": 4.86}}, "r²SCAN": {"Si₀.₇₅Ge₀.₂₅": {"valence": 0.0, "conduction": 0.55}, "amorphous SiO₂": {"valence": -3.26, "conduction": 3.1}}, "G₀W₀ from HSE06, in the bulk crystal, on HSE06's scale, with no like correction to the defect's levels": {"known_error": "G₀W₀'s edges aren't shown to be better than the hybrids'. It has no vertex terms or vibrations, its gap of Si is 1.41 eV, or 26% over the 1.12 measured at room temperature, and a start from r²SCAN made seven crystals' gaps 6 to 15% narrower.", "Si₀.₇₅Ge₀.₂₅": {"valence": -0.55, "conduction": 0.61}}}, "lowest held charges as the Fermi level rises through the gap of Si₀.₇₅Ge₀.₂₅": {"HSE06": ["0"], "HISS": ["0"], "TASK": ["0"], "r²SCAN": ["0"]}, "charge_states": [{"charge": "0", "formation_energy_eV": {"HSE06": -3.15, "HISS": -3.44, "r²SCAN": -3.34}, "in_HSE06": {"net_spin_moment_mu_B": 0, "atoms": [{"atom": "O232", "bonds_angstrom": {"Si11": 1.606, "Si6": 1.61}, "bond_angles_degrees": [144.7], "iao_charge": -0.91}, {"atom": "Si6", "bonds_angstrom": {"O232": 1.61, "O219": 1.643, "Si15": 2.3, "Si5": 2.313}, "bond_angles_degrees": [90.4, 103.6, 106.8, 117.3, 118.0, 119.7], "iao_charge": 1.0, "iao_charge_in_the_clean_stack": 0.48}, {"atom": "Si11", "bonds_angstrom": {"O232": 1.606, "O188": 1.629, "Si22": 2.311, "Si12": 2.312}, "bond_angles_degrees": [102.2, 107.1, 110.1, 110.8, 110.9, 115.0], "iao_charge": 1.03, "iao_charge_in_the_clean_stack": 0.53}], "new_bonds_angstrom": {"Si6–O232": 1.61, "Si11–O232": 1.61}, "broken_bonds_angstrom": {"Si6–Si11": 3.06}, "largest_move_of_a_host_atom_angstrom": {"within 5 Å": 0.73, "beyond": 0.35}, "included_correction_for_periodic_images_eV": 0.0, "near_atoms_angstrom": {"O232": [0.0, 0.0, 0.0], "Si11": [0.66, -1.44, 0.29], "Si6": [-1.22, 0.99, 0.37], "O188": [1.58, -1.66, -1.03], "O219": [-2.3, 0.73, -0.84], "Si5": [0.18, 2.82, 0.17], "O231": [0.68, 2.64, -1.41], "Si22": [1.96, -1.22, 2.18], "Si12": [-1.0, -3.05, 0.42], "Si143": [1.5, -1.41, -2.63], "Si15": [-2.35, 0.7, 2.35], "O172": [0.01, -1.39, -3.19], "O200": [-2.07, -2.89, -0.82], "Si16": [1.77, 2.68, 1.97], "O212": [2.28, -0.04, -3.04], "Si13": [3.2, 0.78, 2.03], "Si135": [-2.89, 1.85, -1.84]}}, "change of HSE06's formation energy in a cell of twice the area, eV": -0.03, "higher_forms_without_the_electronic_search": {"r²SCAN": [{"eV_higher": 0.32, "net_spin_moment_mu_B": 0, "new_bonds_angstrom": {"Si11–O232": 1.61, "Si22–O232": 1.62}, "broken_bonds_angstrom": {"Si11–Si22": 3.13}}, {"eV_higher": 0.49, "net_spin_moment_mu_B": 0, "new_bonds_angstrom": {"Si6–O232": 1.6, "Si15–O232": 1.63}, "broken_bonds_angstrom": {"Si6–Si15": 3.17}}, {"eV_higher": 0.64, "net_spin_moment_mu_B": 0, "new_bonds_angstrom": {"Si13–O232": 1.62, "Si22–O232": 1.63}, "broken_bonds_angstrom": {"Si13–Si22": 3.12}}, {"eV_higher": 1.34, "net_spin_moment_mu_B": 0, "new_bonds_angstrom": {"Si22–O232": 1.62, "Ge36–O232": 1.79}, "broken_bonds_angstrom": {"Si22–Ge36": 3.24}}, {"eV_higher": 1.54, "net_spin_moment_mu_B": 0, "new_bonds_angstrom": {"Si6–O232": 1.68, "Si11–O219": 1.64, "Si22–O232": 1.64}, "broken_bonds_angstrom": {"Si6–O219": 3.22, "Si11–Si22": 4.21}}, {"eV_higher": 1.61, "net_spin_moment_mu_B": 0, "new_bonds_angstrom": {"Si26–O232": 1.61, "Ge36–O232": 1.78}, "broken_bonds_angstrom": {"Si26–Ge36": 3.2}}]}}], "to_add_to_HSE06's_formation_energies_eV": {"with O from amorphous SiO₂ that is in equilibrium with the element Si": 4.29}, "charges_tried_and_not_held": {"HSE06": {"+1": "a hole lay in the stack's own filled states, wholly or in part"}, "r²SCAN": {"+1": "a hole lay in the stack's own filled states, wholly or in part", "−1": "an electron lay in the stack's own empty states, wholly or in part", "−2": "an electron lay in the stack's own empty states, wholly or in part"}}, "agreement_of_the_functionals": {"formation_energies_of_one_sign": "1 of 1"}, "run_times": ["r²SCAN relaxation in our DFT code (231 atoms): 51 s on 16 vCPUs (AMD EPYC).", "search of the defect's forms with the learned potential PET-MAD, 2 runs (232 atoms): 268 to 645 s each on 16 vCPUs (AMD EPYC, Intel Xeon).", "r²SCAN single point with a search for lower states in our DFT code (231 atoms): 155 s on 16 vCPUs (AMD EPYC).", "r²SCAN rough single points on the proposed forms in our DFT code, 8 runs (232 atoms): 110 to 146 s each on 16 vCPUs (AMD EPYC 9755, Intel Xeon 6975P-C).", "r²SCAN relaxation in our DFT code, 16 runs (231 to 232 atoms): 11 to 27 s each on one H100.", "relaxations with a learned potential, and not DFT, 2 runs (232 atoms): 5 to 6 s each on one shared H100.", "r²SCAN single point with a search for lower states in our DFT code (232 atoms): 11 s on one H100.", "HSE06 relaxation in our DFT code (231 atoms): 279 s on 16 vCPUs (AMD EPYC).", "HSE06 single point with a search for lower states in our DFT code (231 atoms): 31 s on one H200.", "HSE06 relaxation in our DFT code, 3 runs (232 to 463 atoms): 16 to 36 s each on one H100.", "HSE06 single point with a search for lower states in our DFT code (232 atoms): 36 s on one H100.", "HISS single point with a search for lower states in our DFT code (232 atoms): 55 s on one H100.", "HISS single point with a search for lower states in our DFT code (231 atoms): 48 s on one H200.", "TASK single point with a search for lower states in our DFT code (232 atoms): 32 s on one H100.", "TASK single point with a search for lower states in our DFT code (231 atoms): 124 s on 16 vCPUs (AMD EPYC).", "HSE06 relaxation in our DFT code (462 atoms): 39 s on one H200."]}